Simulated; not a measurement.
{"formula": "SnTa2O6", "space_group": "C2/c", "property": "phonon spectrum", "method": {"name": "harmonic phonons by finite displacements in r²SCAN", "program": "The DFT code for the forces and phonopy 4.13 for the interpolation, with our own scripts for the force constants and sums", "known_error": "In our tests of r²SCAN on insulators without moments, the highest optical frequency at Γ, without any longitudinal shift, was typically 1.3% from the measured one (91 crystals) and the entropy at 298 K 1.2% (62), with nine in ten within about 6 and 4%, but one soft polar mode was 30% too low."}, "notes": ["The force constants are from frozen waves at 6 distinct wavevectors, on a superlattice that is at least 9 Å across.", "The LO–TO splitting is from Born charges and ε∞ found by perturbation theory with r²SCAN.", "The optical frequencies at Γ are without the shift of the longitudinal modes.", "On a superlattice under 10 Å across the displacements may be off by 5% or more, since it has few of the long waves on which they rest.", "The sums over the modes are given whether or not the crystal survives to each temperature, and leave out anharmonicity and thermal expansion.", "An instability between the calculated wavevectors could be missed, as could a weak one to a uniform strain.", "The Debye temperature is that of a Debye spectrum with the same mean frequency, and can lie far from the usual one, which rests on the sound waves.", "The dispersion's lines are in the reciprocal axes of the conventional cell, and run from Γ up to the wave that doubles the primitive cell. A point with * is interpolated, which is least sure for the lowest branches, and can make a real mode imaginary. At ζ = 0 the longitudinal modes have their shift for that direction. On a superlattice under 10 Å across, a low mode with * can be off by half or more, as one was in our test of HfVGe.", "Wavevectors q are in the reciprocal axes of the conventional cell.", "The values leave out spin–orbit coupling.", "The remaining notes are on the crystal's structure and ground state.", "The gap in r²SCAN is typically 20 to 30% too narrow, by our tests."], "values": {"has_imaginary_modes": false, "highest_frequency_cm-1": 930, "optical_frequencies_at_gamma_cm-1": [56, 80, 82, 91, 101, 105, 108, 128, 137, 162, 163, 179, 181, 203, 203, 215, 226, 226, 236, 236, 240, 251, 256, 296, 298, 300, 311, 333, 343, 349, 378, 391, 415, 435, 437, 452, 463, 465, 466, 474, 511, 570, 573, 627, 631, 670, 672, 738, 795, 891, 918], "highest_longitudinal_frequency_at_gamma_cm-1": 922, "frequencies_at_zone_boundary_cm-1": {"q = (1, 0, 0)": [38, 43, 54, 69, 76, 82, 84, 106, 111, 120, 145, 146, 157, 158, 170, 195, 195, 201, 225, 229, 232, 236, 245, 256, 268, 273, 282, 285, 299, 304, 349, 351, 388, 392, 393, 395, 416, 439, 453, 463, 466, 476, 477, 568, 572, 622, 635, 655, 669, 705, 789, 795, 893, 917], "q = (1/2, 1/2, 0)": [52, 69, 79, 83, 95, 102, 122, 125, 130, 136, 146, 148, 157, 163, 171, 184, 193, 201, 209, 223, 232, 238, 240, 267, 274, 288, 289, 292, 310, 331, 342, 350, 356, 378, 384, 402, 410, 433, 456, 461, 485, 490, 500, 503, 594, 600, 609, 665, 666, 704, 768, 777, 925, 927], "q = (1/2, 1/2, 1/2)": [61, 63, 70, 77, 79, 88, 88, 96, 104, 124, 136, 146, 165, 168, 181, 189, 214, 216, 234, 234, 252, 257, 257, 268, 273, 280, 306, 317, 324, 327, 345, 353, 358, 376, 380, 382, 385, 408, 455, 456, 466, 467, 484, 509, 569, 574, 610, 623, 686, 690, 845, 849, 879, 882], "q = (1, 0, 1/2)": [63, 63, 76, 76, 102, 102, 123, 123, 136, 136, 159, 159, 161, 161, 183, 183, 197, 197, 202, 202, 242, 242, 253, 253, 280, 280, 289, 289, 326, 326, 367, 367, 375, 375, 409, 409, 417, 417, 455, 455, 469, 469, 507, 507, 586, 586, 625, 625, 688, 688, 856, 856, 889, 889], "q = (0, 0, 1/2)": [69, 69, 75, 75, 93, 93, 126, 126, 141, 141, 155, 155, 163, 163, 185, 185, 199, 199, 216, 216, 235, 235, 252, 252, 269, 269, 304, 304, 337, 337, 349, 349, 394, 394, 401, 401, 416, 416, 458, 458, 472, 472, 502, 502, 597, 597, 612, 612, 688, 688, 854, 854, 893, 893]}, "dispersion_cm-1": {"(ζ, 0, 0)": {"ζ = 0": [0, 0, 0, 65, 81, 82, 91, 105, 108, 127, 137, 162, 163, 167, 180, 181, 203, 203, 219, 226, 227, 236, 240, 251, 251, 256, 296, 298, 302, 311, 333, 349, 378, 391, 392, 415, 435, 437, 452, 463, 465, 466, 474, 570, 573, 627, 631, 654, 670, 705, 789, 795, 891, 918], "ζ = 1/2*": [24, 27, 48, 62, 80, 81, 84, 105, 111, 126, 141, 154, 160, 161, 174, 189, 198, 204, 223, 228, 229, 235, 246, 255, 255, 258, 293, 297, 299, 305, 340, 349, 381, 391, 393, 412, 420, 439, 453, 463, 466, 471, 476, 569, 572, 624, 633, 654, 670, 705, 789, 795, 892, 917], "ζ = 1": [38, 43, 54, 69, 76, 82, 84, 106, 111, 120, 145, 146, 157, 158, 170, 195, 195, 201, 225, 229, 232, 236, 245, 256, 268, 273, 282, 285, 299, 304, 349, 351, 388, 392, 393, 395, 416, 439, 453, 463, 466, 476, 477, 568, 572, 622, 635, 655, 669, 705, 789, 795, 893, 917]}, "(0, ζ, 0)": {"ζ = 0": [0, 0, 0, 56, 81, 82, 91, 101, 105, 108, 127, 137, 162, 163, 179, 181, 203, 215, 223, 226, 227, 236, 240, 251, 256, 293, 298, 300, 311, 333, 343, 349, 353, 378, 391, 415, 435, 438, 452, 463, 465, 473, 511, 570, 573, 573, 627, 670, 672, 738, 760, 795, 918, 922], "ζ = 1/2*": [51, 67, 83, 84, 94, 101, 122, 125, 132, 132, 146, 150, 158, 162, 170, 184, 194, 199, 211, 220, 234, 237, 238, 270, 271, 287, 289, 301, 302, 335, 337, 352, 357, 377, 383, 404, 408, 434, 458, 459, 483, 494, 497, 504, 595, 601, 607, 665, 666, 704, 768, 777, 925, 928], "ζ = 1": [38, 43, 54, 69, 76, 82, 84, 106, 111, 120, 145, 146, 157, 158, 170, 195, 195, 201, 225, 229, 232, 236, 245, 256, 268, 273, 282, 285, 299, 304, 349, 351, 388, 392, 393, 395, 416, 439, 453, 463, 466, 476, 477, 568, 572, 622, 635, 655, 669, 705, 789, 795, 893, 917]}, "(0, 0, ζ)": {"ζ = 0": [0, 0, 0, 66, 81, 82, 91, 105, 108, 127, 128, 137, 162, 163, 181, 190, 203, 203, 223, 226, 227, 236, 240, 251, 251, 296, 298, 299, 311, 333, 335, 349, 378, 391, 406, 415, 435, 437, 452, 465, 466, 474, 496, 541, 570, 573, 627, 631, 670, 737, 795, 829, 891, 918], "ζ = 1/4*": [41, 51, 64, 79, 79, 94, 109, 110, 121, 128, 135, 147, 165, 166, 183, 196, 202, 204, 217, 221, 234, 239, 240, 251, 254, 283, 298, 305, 326, 337, 339, 362, 368, 388, 409, 413, 424, 428, 456, 458, 472, 480, 487, 524, 581, 589, 619, 634, 649, 747, 791, 862, 885, 912], "ζ = 1/2": [69, 69, 75, 75, 93, 93, 126, 126, 141, 141, 155, 155, 163, 163, 185, 185, 199, 199, 216, 216, 235, 235, 252, 252, 269, 269, 304, 304, 337, 337, 349, 349, 394, 394, 401, 401, 416, 416, 458, 458, 472, 472, 502, 502, 597, 597, 612, 612, 688, 688, 854, 854, 893, 893]}}, "density_of_states": {"bin_width_cm-1": 50, "percent_of_modes": [1, 11, 10, 10, 11, 9, 7, 8, 5, 9, 2, 4, 3, 3, 1, 2, 2, 2, 2]}, "mean_frequency_cm-1": 346, "mean_frequency_by_element_cm-1": {"Sn": 120, "Ta": 180, "O": 440}, "debye_temperature_of_the_mean_frequency_K": 665, "widest_gap_cm-1": 9, "branch_groups": [{"branches": 38, "range_cm-1": [0, 439], "kinetic_energy_percent": {"O": 54, "Ta": 30, "Sn": 16}}, {"branches": 16, "range_cm-1": [448, 930], "kinetic_energy_percent": {"O": 97}}], "zero_point_energy_meV_per_atom": 64.4, "vibrational_free_energy_meV_per_atom": {"50 K": 64, "100 K": 62, "200 K": 52, "298 K": 33, "600 K": -59, "1000 K": -237}, "vibrational_entropy_J_per_K_mol_atoms": {"50 K": 1.8, "100 K": 5.9, "200 K": 14.3, "298 K": 21.4, "600 K": 36.4, "1000 K": 48.5}, "isochoric_heat_capacity_J_per_K_mol_atoms": {"50 K": 3.6, "100 K": 8.7, "200 K": 15.7, "298 K": 19.3, "600 K": 23.1, "1000 K": 24.2}, "isochoric_specific_heat_at_298_K_J_per_g_K": 0.301, "mean_on_site_force_constant_N_per_m": {"Sn": 139, "Ta": 508, "O": 222}, "rms_displacement_along_one_axis_at_298_K_Å": {"Sn": 0.092, "Ta": 0.058, "O": 0.08}, "rms_displacement_along_one_axis_at_0_K_Å": {"Sn": 0.039, "Ta": 0.027, "O": 0.056}, "rms_displacement_by_axis_at_298_K_Å": {"Sn": {"a": 0.092, "b": 0.075, "c": 0.107}, "Ta": {"a": 0.059, "b": 0.059, "c": 0.058}, "O": {"a": 0.08, "b": 0.082, "c": 0.079}}}, "structure": {"cell": {"a": 17.264, "b": 4.87, "c": 5.556, "beta": 91.38}, "sites": [["Sn", "4e", 0, 0.2289, 0.25], ["Ta", "8f", 0.1699, 0.2434, 0.6635], ["O", "8f", 0.073, 0.08, 0.5945], ["O", "8f", 0.1442, 0.4594, 0.9279], ["O", "8f", 0.2188, 0.062, 0.3515]], "relaxed_in": "r²SCAN", "starting_structure": "a calculated one from the Materials Project"}, "ground_state": {"method": "r²SCAN", "program": "dft", "energy_above_hull_meV_per_atom": 0, "magnetic_order": "none"}, "notes_on_the_results": {"notes": ["The zone's boundary is listed only where a wave doubles the cell. The softest mode there has 84% of its kinetic energy on Ta and 16% on O, and moves the atoms mostly along c.", "The remaining notes are on the crystal's structure and ground state.", "The crystal's relaxation began in space group Cc with 18 atoms in the primitive cell, and ended within 0.03 Å of the higher symmetry of space group C2/c."]}, "run_times": {"this_property": ["r²SCAN single point (18 atoms, 120 k-points): 15 s on 4 vCPUs (AMD EPYC).", "r²SCAN single point, 124 runs: from 14 s (18 atoms, 120 k-points) to 43 s (36 atoms, 60 k-points) on 16 vCPUs (AMD EPYC), summing to 63 min.", "r²SCAN DFPT permittivity and Born charges with their ground state (18 atoms, 72 k-points, 576-point k-mesh for the field's response in a reduced basis): 8.4 min on 16 vCPUs (Intel Xeon).", "phonopy, phonon spectrum and thermal properties from given force constants (18 atoms): 8 s on 4 vCPUs (AMD EPYC).", "phonopy, phonon density of states from given force constants (18 atoms): 4 s on 4 vCPUs (AMD EPYC).", "phonopy, phonon dispersion from given force constants (18 atoms): 1 s on 4 vCPUs (AMD EPYC).", "Together these used 19 vCPU-hours."]}}